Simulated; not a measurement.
{"material": "amorphous SiO₂/largely crystalline HfO₂ with an oxide layer of 75% Zr and 25% Y", "family": "dipole layers between amorphous silica and largely crystalline hafnia", "design": {"dopant": "Y", "codopant": "Zr", "share": 75}, "added_cations_1e14_per_cm2": {"Y": 1.81, "Zr": 5.44}, "method": "Learned potentials made this structure. NEP89 quenched the two films, and PET-MAD relaxed them, and then, with every mass set to 25 u, melted the middle of the stack at 5000 K, held it at 3200 K for 4.5 ps, cooled it to 1400 K in 9 ps and then to 100 K, and relaxed it. r²SCAN at 500 eV (PAW, Γ point, dipole correction) then relaxed it for up to 12 steps, towards 0.12 eV/Å. Atoms tagged 0 stayed where the potentials put them, and those tagged 2 moved as one body. The undoped stacks' and crystalline oxides' values were calculated beforehand in the DFT code, with the same PAW files. A threshold shift is the vacuum step of a blank, which is the same stack with a layer of HfO₂, less this stack's.", "check_against_measurements": "This method missed its check: for six elements, differences between mean shifts were 0.32 V off, where 0.25 was allowed and predicting no change gives 0.44. That supports a large change's direction, and not its size. The other quantities are unchecked. Measured with Y alone, in other stacks: −0.14 V for 0.1 nm of its oxide, and −0.22 V for 0.7 nm (Zheng et al., IEEE Transactions on Electron Devices, 2022). No measured shift was compared for Zr.", "limits": "There is no silicon channel, gate metal or fixed charge, and the layer was put at the interface by hand. The potentials have no explicit long-range electrostatics. PET-MAD's energies favour large dipoles more than r²SCAN's do, so it probably exaggerates differences between layers. The slab's free faces can set its gap. The melt's height is fixed by an assumed volume for each oxide, which the added thickness mostly repeats.", "note": "This is one small glass. Its step scatters from glass to glass by 0.6 to 1.2 V, depending on the layer, so only the mean of many is a prediction. A state's shares are as the DFT code divides it among the atoms, and another division would give other shares.", "zero_of_the_shifts": "The blank only adds HfO₂ to HfO₂, which should shift nothing, yet its vacuum step lies 0.26 ± 0.05 V from that of the stack with no layer, for an unknown cause. So the zero of these shifts is unsure by about that much, and those from the blank were mostly more negative than the measured ones. This layer's mean shift is negative from the blank and positive from the stack with no layer, so the calculation doesn't show which way it moves a threshold.", "threshold_shift_of_all_cells_V": {"mean": -0.12, "standard_error": 0.061, "cells": 127, "mean_from_the_stack_with_no_layer": 0.141}, "r2SCAN": {"vacuum_step_hafnia_less_silica_eV": -0.96, "slab_gap_eV": 3.953, "highest_filled_state_shares": {"O": 0.95, "Si": 0.0, "Hf": 0.03, "Zr": 0.02, "Y": 0.0}, "lowest_empty_state_shares": {"O": 0.35, "Si": 0.01, "Hf": 0.01, "Zr": 0.56, "Y": 0.06}, "threshold_shift_V": -0.658, "largest_force_left_eV_per_angstrom": 0.125, "dopants": {"Y": {"effective_coordination_number": 5.51, "oxygen_bond_angstrom": 2.278, "share_of_its_oxygens_on_Si": 0.33, "share_of_its_oxygens_on_Hf": 0.5}, "Zr": {"effective_coordination_number": 5.45, "oxygen_bond_angstrom": 2.107, "share_of_its_oxygens_on_Si": 0.44, "share_of_its_oxygens_on_Hf": 0.36}}, "Si_O_Si_bridges": 42, "oxygens_on_one_Si": 12, "O_O_bonds": 0}, "structure_from_the_learned_potentials": {"cell_angstrom": [10.5, 10.5, 29.0], "elements": "O O O O Si O Si O O O O O Si O O Si Si Si O Si Si O O O Si O Si O O Si O O O Si O O O O O Si Si O O Si O O O O O Si Si O O O O O O Si Si O Si O O O Si Si O O Si O O Si O O Hf Hf O O O O O O O O O Hf Hf O Hf O Hf Hf Hf Hf O O Hf O Hf O O O O O O O O Hf Hf O Hf Hf Hf O O O Hf O O O O O O Hf O Hf O O O O O O Hf Hf O O O Hf O O O O Hf Hf Zr Zr O O Y O O O O Y O O Zr O O O O O O Zr Zr O Zr", "tags": "10110000110111101011100100001110110111110001000101110100000011100101001011211212112221121211122221221211121222221122222121121111121221211112221211111111111111111111111", "positions_angstrom": [[5.443, 9.64, 11.886], [8.443, 6.073, 7.785], [6.796, 4.36, 11.981], [4.115, 7.964, 13.243], [9.724, 2.888, 8.267], [2.887, 0.908, 7.971], [4.263, 3.494, 6.939], [10.034, 6.24, 5.775], [0.823, 8.987, 10.097], [0.569, 2.091, 11.975], [4.219, 4.968, 6.272], [10.202, 6.377, 10.221], [3.54, 1.769, 9.22], [5.008, 5.419, 10.122], [0.857, 6.191, 12.575], [7.697, 0.242, 5.796], [1.9, 2.968, 11.698], [8.454, 5.959, 6.152], [6.154, 1.541, 11.497], [1.036, 5.808, 11.004], [6.4, 5.536, 10.947], [3.634, 6.554, 8.134], [2.22, 6.694, 5.97], [9.386, 2.049, 9.703], [1.938, 1.7, 6.885], [7.77, 4.581, 5.562], [6.352, 8.117, 6.056], [4.83, 7.526, 5.912], [8.626, 2.001, 12.49], [5.771, 0.216, 10.693], [5.455, 3.79, 14.044], [3.028, 2.708, 6.183], [8.912, 8.756, 8.91], [9.108, 5.671, 9.218], [8.655, 2.882, 7.079], [7.719, 5.685, 10.059], [6.172, 6.828, 12.029], [7.638, 3.268, 17.449], [2.745, 2.131, 10.574], [9.672, 1.648, 11.283], [7.491, 9.409, 8.439], [9.236, 10.458, 5.353], [0.541, 7.594, 7.87], [0.497, 9.442, 11.632], [6.641, 9.567, 5.324], [3.904, 3.24, 8.531], [10.012, 4.357, 8.901], [6.877, 9.949, 9.812], [6.643, 8.289, 7.639], [3.846, 6.531, 9.724], [8.557, 3.589, 16.136], [4.43, 7.884, 10.407], [7.672, 0.173, 7.43], [10.153, 8.446, 12.627], [0.144, 10.117, 7.638], [0.609, 8.67, 5.469], [5.844, 3.1, 6.768], [0.024, 8.908, 8.718], [0.727, 7.261, 6.27], [7.322, 1.73, 5.244], [10.276, 7.035, 13.427], [1.264, 4.235, 10.917], [2.4, 6.405, 10.402], [1.306, 0.767, 5.713], [0.179, 10.134, 6.007], [5.016, 8.077, 11.913], [0.671, 2.4, 7.686], [10.238, 3.469, 18.161], [3.73, 6.478, 6.536], [7.495, 7.1, 5.51], [4.666, 0.695, 9.633], [7.357, 3.101, 6.151], [7.49, 5.466, 19.638], [5.04, 2.041, 16.289], [7.403, 7.215, 23.328], [0.97, 3.573, 19.619], [10.35, 7.744, 17.768], [8.55, 1.966, 23.756], [5.115, 3.82, 18.156], [8.877, 3.717, 21.943], [4.952, 8.997, 20.11], [10.111, 8.942, 20.044], [3.3, 5.462, 23.753], [0.903, 3.713, 21.75], [0.864, 8.965, 23.708], [1.069, 0.13, 19.592], [3.759, 2.271, 18.05], [8.552, 8.964, 23.756], [6.479, 3.775, 19.601], [6.151, 3.718, 21.743], [3.604, 8.844, 18.606], [6.004, 0.387, 16.228], [0.87, 7.306, 19.595], [7.403, 3.716, 23.329], [3.306, 8.969, 23.752], [6.11, 8.967, 23.697], [4.742, 8.968, 22.222], [3.869, 1.096, 14.045], [9.994, 8.966, 22.234], [3.305, 1.966, 23.752], [2.599, 8.373, 15.464], [3.622, 3.716, 21.935], [4.993, 1.98, 20.058], [10.249, 1.844, 20.13], [2.654, 4.129, 18.769], [3.626, 7.216, 21.943], [2.218, 8.962, 20.083], [4.742, 1.968, 22.222], [7.406, 0.214, 23.329], [0.861, 1.967, 23.71], [9.994, 1.967, 22.235], [2.156, 3.714, 23.332], [6.201, 0.298, 19.637], [7.415, 0.21, 17.791], [8.875, 7.219, 21.937], [6.106, 5.466, 23.7], [2.156, 7.216, 23.333], [6.152, 7.214, 21.741], [0.905, 7.218, 21.749], [4.959, 5.624, 20.029], [3.626, 0.218, 21.936], [3.886, 5.376, 16.128], [7.54, 1.984, 19.732], [2.16, 0.215, 23.334], [7.715, 7.486, 17.756], [6.447, 7.15, 19.552], [2.626, 2.65, 16.466], [2.227, 1.711, 19.338], [2.499, 7.008, 18.456], [0.858, 5.47, 23.701], [7.426, 9.032, 19.808], [8.548, 5.468, 23.752], [4.739, 5.465, 22.224], [3.916, 5.504, 18.102], [6.11, 1.968, 23.696], [2.031, 9.849, 17.754], [0.196, 5.483, 20.066], [9.033, 1.943, 18.322], [0.112, 7.304, 14.997], [8.878, 0.216, 21.943], [0.904, 0.215, 21.753], [6.153, 0.215, 21.743], [8.791, 9.125, 18.331], [9.99, 5.469, 22.228], [0.884, 8.967, 16.274], [7.062, 5.303, 13.828], [5.0, 7.381, 17.931], [6.748, 6.689, 15.217], [9.407, 0.593, 14.573], [4.729, 0.181, 18.127], [4.948, 9.46, 15.5], [10.124, 0.208, 18.088], [1.021, 10.388, 14.843], [4.576, 7.306, 15.43], [7.905, 3.643, 14.605], [7.131, 0.86, 14.562], [6.697, 2.31, 13.195], [2.631, 3.334, 13.072], [1.91, 9.779, 12.31], [9.104, 5.11, 16.226], [9.807, 0.035, 11.431], [9.388, 2.158, 16.06], [9.118, 9.243, 15.983], [3.67, 2.965, 14.828], [2.994, 9.845, 14.02], [8.816, 6.314, 13.569], [8.705, 7.018, 16.054]]}, "structure_after_r2SCAN": {"cell_angstrom": [10.5, 10.5, 29.0], "elements": "O O O O Si O Si O O O O O Si O O Si Si Si O Si Si O O O Si O Si O O Si O O O Si O O O O O Si Si O O Si O O O O O Si Si O O O O O O Si Si O Si O O O Si Si O O Si O O Si O O Hf Hf O O O O O O O O O Hf Hf O Hf O Hf Hf Hf Hf O O Hf O Hf O O O O O O O O Hf Hf O Hf Hf Hf O O O Hf O O O O O O Hf O Hf O O O O O O Hf Hf O O O Hf O O O O Hf Hf Zr Zr O O Y O O O O Y O O Zr O O O O O O Zr Zr O Zr", "tags": "10110000110111101011100100001110110111110001000101110100000011100101001011211212112221121211122221221211121222221122222121121111121221211112221211111111111111111111111", "positions_angstrom": [[5.522, 9.789, 11.875], [8.443, 6.073, 7.785], [6.836, 4.452, 11.822], [4.086, 8.074, 13.024], [9.724, 2.888, 8.267], [2.887, 0.908, 7.971], [4.263, 3.494, 6.939], [10.034, 6.24, 5.775], [0.886, 9.19, 10.014], [0.378, 2.734, 11.754], [4.219, 4.968, 6.272], [10.321, 6.44, 10.112], [3.525, 1.766, 9.207], [5.01, 5.544, 10.081], [0.868, 6.078, 12.467], [7.697, 0.242, 5.796], [1.92, 3.169, 11.497], [8.454, 5.959, 6.152], [6.146, 1.736, 11.287], [1.194, 5.948, 10.877], [6.431, 5.66, 10.847], [3.634, 6.554, 8.134], [2.22, 6.694, 5.97], [9.325, 2.005, 9.625], [1.938, 1.7, 6.885], [7.77, 4.581, 5.562], [6.352, 8.117, 6.056], [4.83, 7.526, 5.912], [8.512, 2.031, 12.352], [5.809, 0.329, 10.635], [5.434, 4.152, 13.837], [3.028, 2.708, 6.183], [8.913, 8.75, 8.923], [9.164, 5.719, 9.198], [8.655, 2.882, 7.079], [7.8, 5.882, 10.056], [6.216, 6.954, 11.931], [7.569, 3.513, 17.143], [2.639, 2.076, 10.52], [9.649, 1.834, 11.226], [7.491, 9.409, 8.439], [9.236, 10.458, 5.353], [0.541, 7.594, 7.87], [0.786, 9.648, 11.565], [6.641, 9.567, 5.324], [3.904, 3.24, 8.531], [10.012, 4.357, 8.901], [6.913, 10.005, 9.801], [6.643, 8.289, 7.639], [3.899, 6.71, 9.697], [8.525, 3.8, 15.845], [4.62, 8.061, 10.237], [7.672, 0.173, 7.43], [10.536, 8.521, 12.451], [0.144, 10.117, 7.638], [0.609, 8.67, 5.469], [5.844, 3.1, 6.768], [0.024, 8.908, 8.718], [0.727, 7.261, 6.27], [7.322, 1.73, 5.244], [10.416, 7.122, 13.253], [1.742, 4.481, 10.562], [2.481, 6.821, 10.456], [1.306, 0.767, 5.713], [0.179, 10.134, 6.007], [5.088, 8.227, 11.789], [0.671, 2.4, 7.686], [10.131, 3.718, 17.773], [3.73, 6.478, 6.536], [7.495, 7.1, 5.51], [4.641, 0.68, 9.6], [7.357, 3.101, 6.151], [7.393, 5.714, 19.262], [5.037, 2.385, 16.061], [7.321, 7.457, 22.915], [0.869, 3.813, 19.221], [10.265, 7.991, 17.4], [8.469, 2.208, 23.342], [5.033, 4.083, 17.849], [8.795, 3.959, 21.53], [4.874, 9.205, 19.681], [10.034, 9.187, 19.651], [3.218, 5.704, 23.34], [0.821, 3.955, 21.337], [0.782, 9.207, 23.295], [1.0, 0.362, 19.197], [3.698, 2.49, 17.768], [8.47, 9.206, 23.343], [6.46, 3.982, 19.199], [6.069, 3.96, 21.33], [3.51, 9.057, 18.198], [5.884, 0.665, 15.876], [0.781, 7.54, 19.195], [7.321, 3.957, 22.916], [3.224, 9.211, 23.339], [6.028, 9.209, 23.284], [4.66, 9.21, 21.809], [4.308, 1.426, 13.805], [9.912, 9.208, 21.82], [3.223, 2.208, 23.339], [2.675, 8.656, 15.262], [3.54, 3.957, 21.522], [4.922, 2.201, 19.65], [10.164, 2.076, 19.719], [2.56, 4.348, 18.382], [3.545, 7.458, 21.53], [2.146, 9.184, 19.688], [4.66, 2.209, 21.809], [7.324, 0.456, 22.916], [0.779, 2.209, 23.297], [9.912, 2.208, 21.822], [2.074, 3.956, 22.92], [6.126, 0.509, 19.24], [7.332, 0.433, 17.398], [8.793, 7.461, 21.524], [6.024, 5.708, 23.287], [2.074, 7.457, 22.92], [6.071, 7.456, 21.328], [0.823, 7.46, 21.336], [4.838, 5.931, 19.631], [3.544, 0.46, 21.523], [3.782, 5.445, 15.754], [7.467, 2.172, 19.371], [2.078, 0.457, 22.921], [7.643, 7.744, 17.383], [6.358, 7.395, 19.147], [2.555, 2.754, 16.155], [2.143, 1.958, 19.028], [2.402, 7.224, 18.06], [0.776, 5.712, 23.288], [7.355, 9.275, 19.441], [8.466, 5.71, 23.339], [4.657, 5.707, 21.811], [3.822, 5.72, 17.771], [6.028, 2.21, 23.283], [1.961, 10.131, 17.41], [0.109, 5.721, 19.659], [8.969, 2.142, 17.961], [0.251, 7.4, 14.814], [8.796, 0.457, 21.53], [0.822, 0.456, 21.34], [6.071, 0.457, 21.33], [8.712, 9.362, 17.972], [9.908, 5.711, 21.815], [0.883, 9.21, 15.904], [7.118, 5.494, 13.629], [4.908, 7.582, 17.494], [6.72, 6.918, 14.931], [9.405, 0.835, 14.23], [4.632, 0.393, 17.735], [4.947, 9.651, 15.112], [10.049, 0.424, 17.688], [1.123, 10.651, 14.519], [4.554, 7.445, 15.12], [7.858, 3.765, 14.328], [7.153, 1.06, 14.372], [6.494, 2.475, 13.066], [2.625, 3.457, 12.903], [2.244, 10.031, 12.091], [9.01, 5.34, 15.86], [10.149, 0.317, 11.633], [9.352, 2.375, 15.772], [9.148, 9.424, 15.526], [3.662, 3.417, 14.678], [3.214, 10.193, 13.855], [8.863, 6.629, 13.38], [8.72, 7.287, 15.705]]}, "run_times": ["melt and quench of 2 cells with the learned potential PET-MAD, 64 runs (167 atoms): 2,131 to 6,857 s each on 4 vCPUs (AMD EPYC, Intel Xeon).", "r²SCAN relaxation, 127 runs (167 atoms): 118 to 1,053 s each on 16 vCPUs (AMD EPYC, Intel Xeon).", "HSE06 single point, 4 runs (167 atoms): 379 to 1,100 s each on 16 vCPUs (AMD EPYC)."]}